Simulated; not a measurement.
{"formula": "Fe4Ni7Ir", "space_group": "P-1", "property": "magnetic ground state among collinear orders", "method": {"name": "r²SCAN", "program": "dft", "known_error": "On metals of V to Ni other than oxides and halides in our tests, it told rightly whether a magnet has a net moment or is an antiferromagnet in 82 of 96, made strong magnets' net moments 14% too large on average, and gave moments to 13 of 22 that have no magnetic order. Its competing phases and elements may have used any of our builds. Put on one zero, their energies agreed within 0.13 meV per atom in nine of ten, but about one magnetic run in fifty ended in another state."}, "notes": ["The moments are spins alone, and a site's is that within a sphere whose radius is about 0.4 of its atom's shortest bond.", "A label such as Fe1 counts that element's sites, in the structure's order.", "The values with spin–orbit coupling rest on a further run, with no atom moved and the spins started along c. All the others leave it out.", "Moments that are too large can reverse the polarisation's sign, as they do in iron.", "r²SCAN puts the magnetic metals Cr, Fe and Co too low in energy beside many of their compounds, so one that has been made can seem unstable, most of all where that element is among its competing phases.", "In our tests r²SCAN made most magnetic metals' net moments too large, a few by over half. A weak moment can be several times too large, and even a large one may not be real."], "caution": "Some of these results are doubtful; see the notes after them.", "structure": {"cell": {"a": 4.385, "b": 5.051, "c": 6.669, "alpha": 112.35, "beta": 90.57, "gamma": 90.2}, "sites": [["Fe", "2i", 0.1675, 0.5936, 0.6669], ["Fe", "2i", 0.3452, 0.6865, 0.3359], ["Ni", "1a", 0, 0, 0], ["Ni", "2i", 0.1647, 0.0805, 0.6625], ["Ni", "2i", 0.3339, 0.1754, 0.3351], ["Ni", "2i", 0.4941, 0.2445, 0.0025], ["Ir", "1c", 0, 0.5, 0]], "relaxed_in": "r²SCAN", "starting_structure": "a calculated one from the Alexandria database"}, "values": {"magnetic_order": "ferromagnetic", "kind_of_order_is_decided_in_this_method": true, "net_moment_μB_per_formula_unit": 17.36, "magnetisation_T": 1.48, "site_moments_μB": {"Fe1": 3.02, "Fe2": 3.06, "Ni1": 0.73, "Ni2": 0.77, "Ni3": 0.83, "Ni4": 0.78, "Ir": 0.6}, "spin_polarisation_at_fermi_level_percent": -61, "with_spin_orbit": {"sizes_of_spin_moments_μB": {"Fe": 3.04, "Ni": 0.78, "Ir": 0.58}, "net_spin_moment_μB_per_formula_unit": 17.31}, "without_it_on_the_same_k_points": {"sizes_of_spin_moments_μB": {"Fe": 3.04, "Ni": 0.79, "Ir": 0.61}, "net_spin_moment_μB_per_formula_unit": 17.41}, "list_of_orders": [{"order": "parallel spins", "energy_meV_per_magnetic_atom": 0}, {"order": "spins opposed in none of the Fe1–Fe1 pairs at 2.52 Å, none of the Fe1–Fe2 pairs at 2.56 Å, none of the Fe2–Fe2 pairs at 3.36 Å and all of the Fe1–Fe2 pairs at 4.37 Å", "energy_meV_per_magnetic_atom": 35}, {"order": "spins opposed in none of the Fe1–Fe1 pairs at 2.52 Å, none of the Fe1–Fe2 pairs at 2.56 Å, all of the Fe2–Fe2 pairs at 3.36 Å and all of the Fe1–Fe2 pairs at 4.37 Å", "energy_meV_per_magnetic_atom": 66}, {"order": "spins opposed in all of the Fe1–Fe1 pairs at 2.52 Å, none of the Fe1–Fe2 pairs at 2.56 Å, none of the Fe2–Fe2 pairs at 3.36 Å and none of the Fe1–Fe2 pairs at 4.37 Å", "energy_meV_per_magnetic_atom": 72}]}, "ground_state": {"method": "r²SCAN", "program": "dft", "energy_above_hull_meV_per_atom": 80}, "notes_on_the_results": {"notes": ["By their coarse meshes of k-points, the list's energies can be several meV off.", "The polarisation is averaged over about 0.1 eV, and is negative since it favours the minority spin.", "This is the lowest state found from 35 collinear starts. The list's distances and energies, per Fe or Ni atom, are from rougher runs with fewer k-points, on the structure relaxed from parallel spins. With the two compared states relaxed and with the full k-points, the best other state lies 34 meV per Fe or Ni atom higher. The list leaves out further states, from +73 up."]}}